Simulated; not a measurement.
{"formula": "Cd3MnSe4", "space_group": "P-43m", "property": "magnetic ordering temperature, exchange couplings and magnons", "method": {"name": "r²SCAN+rVV10 fit to collinear orders' energies, with a classical Monte Carlo", "program": "The DFT code and UppASD 6.0.2", "known_error": "On insulators in our tests, it came within a quarter of the measured ordering temperature for 8 of 17, and was mostly too high."}, "notes": ["These values belong to the calculated collinear order, which may well not be the real one, and another order would have others.", "The couplings are from the energies of collinear orders, with the relaxed crystal held. 10 runs were made, in cells of up to 32 atoms. The k-meshes have 12 to 32 points.", "The model leaves out anisotropy, which can hold a collinear order against a small gain.", "The Curie–Weiss temperature is much rougher than an ordering temperature, and can have the wrong sign where couplings compete.", "A coupling's neighbours are the number of such pairs that an atom of its first site has, on average.", "With the same couplings, quantum spins S would have mean-field and Curie–Weiss temperatures (S + 1)/S times as large as these classical ones.", "For Cr, Mn, Fe and Ni, r²SCAN's couplings are about 1.2 to 2.2 times too strong (judging by Alaei et al., arXiv:2504.15764). Classical spins order too low, which partly hides that in the temperature.", "The remaining notes are on the crystal's structure and ground state.", "Without a U, the gap in r²SCAN+rVV10 of a compound with moments on an open d shell can be several times too narrow.", "r²SCAN+rVV10 can choose the wrong magnetic order, or give one to a crystal that really has none."], "caution": "Some of these results are doubtful; see the notes after them.", "structure": {"cell": {"a": 6.036}, "sites": [["Cd", "3c", 0, 0.5, 0.5], ["Mn", "1a", 0, 0, 0], ["Se", "4e", 0.2424, 0.2424, 0.2424]], "relaxed_in": "r²SCAN+rVV10", "starting_structure": "a calculated one, made by putting other elements into a structure from the Materials Project or the Crystallography Open Database and relaxing it with the learned potential PET-OMat"}, "values": {"neel_temperature_K": null, "mean_field_temperature_K": null, "curie_weiss_temperature_K": -57, "model_keeps_the_order": false, "magnon_bandwidth_meV": null, "mean_spins_with_what_they_induce_μB": {"Mn": 5.0}, "chief_couplings": [{"pair": "Mn–Mn", "distance_Å": 6.04, "neighbours": 6, "spins": "33% opposed", "J_meV": -0.18}, {"pair": "Mn–Mn", "distance_Å": 8.54, "neighbours": 12, "spins": "67% opposed", "J_meV": -1.14}]}, "ground_state": {"method": "r²SCAN+rVV10", "program": "dft", "energy_above_hull_meV_per_atom": 12, "magnetic_order": "antiferromagnetic"}, "notes_on_the_results": {"notes": ["They are fitted to E = −Σ J e·e over pairs of unit vectors, so a positive J favours parallel spins. There are 2 couplings, out to 8.5 Å, which take in those of longer bonds. The fit misses the energies by 0.17 meV per spin, where those energies span 10.0 meV per spin. So large a misfit could hide weak couplings that matter, so the results are rough. One of the orders lies 0.51 meV per spin below the calculated order.", "All of one atom's couplings add up to: Mn +4.19 meV. In such a sum each counts as positive where it favours this order. In the model, parallel spins lie 9.5 meV per spin above this order, with the structure held.", "Cooled in UppASD, the model ends in another collinear order, 0.37 meV per spin below this order. That gain is 14.9% of the cooled state's energy. In that state the Mn–Mn pairs at 8.54 Å that are opposed in this order have a mean cosine of 0.00, and the Mn–Mn pairs at 8.54 Å that are parallel in this order have a mean cosine of −1.00.", "In a classical Monte Carlo (UppASD) the cooled state orders at 8.2 K, against 19 K in mean field. Since that state isn't the collinear order that was calculated, neither of its temperatures is given as a value. The order's stiffness depends on distant couplings, which stand in for all longer ones, so the Monte Carlo's figure is rough."]}, "run_times": {"this_property": ["r²SCAN+rVV10 single point, 6 runs (16 atoms, spin-polarised): from 23 s (3×3×3 k-mesh) to 45 s (32 k-points) on 4 vCPUs (Intel Xeon), summing to 3.5 min.", "r²SCAN+rVV10 single point, 4 runs (32 atoms, spin-polarised): from 17 s (16 k-points) to 21 s (12 k-points) on 16 vCPUs (Intel Xeon), summing to 76 s.", "UppASD, classical Heisenberg Monte Carlo temperature scan with the model's ground state (2 spins and 18 couplings per cell, supercells of some thousands of spins): 27 s on 16 vCPUs (Intel Xeon).", "Together these used 41 vCPU-minutes."]}}